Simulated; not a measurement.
{"formula": "Cs5FeO4", "space_group": "P2_1/c", "property": "surface energy and band edges", "of": {"face": "(1 0 0)", "termination": "Cs, with O at 1.27 Å and Cs at 1.51 Å beneath it as cut"}, "method": {"name": "r²SCAN+U+rVV10 (U = 2.5 eV on Fe) on a slab, with HSE06 for the band edges that are marked so", "program": "dft", "known_error": "Magnets with a gap are untested, and on ten faces of other crystals ionisation energies were on average 0.8 eV too low in r²SCAN and 0.4 eV off in HSE06, and up to 1.7 and 1.1 too low. No slab in those tests had a U."}, "notes": ["The slab was started in the crystal's magnetic order, and no other was tried at the face.", "The moments are sizes, for each element's outermost atoms, however deep those lie. Each is within a sphere whose radius is about 0.4 of its atom's shortest bond, so a change in that bond at the face changes the value by that alone.", "The cut isn't flat, but goes round some atoms.", "The cut breaks 17.6 Cs–O (2.88 to 3.57 Å) bonds per nm², for the two new faces together.", "With a U, the d or f electrons at a face may have several states, and no other was sought.", "The slab is bare and stoichiometric. A learned potential (PET-OMat) chose its cut and starting positions, from which r²SCAN+U+rVV10 relaxed it, with its middle held. A reconstruction may have been missed.", "The remaining notes are on the crystal's structure and ground state.", "In our tests on oxides, the gap in r²SCAN with a U missed measured ones by 0.5 eV on average, and was about as often too wide as too narrow.", "r²SCAN+U+rVV10 can choose the wrong magnetic order, or give one to a crystal that really has none."], "caution": "Some of these results are doubtful; see the notes after them.", "values": {"surface_energy_J_per_m2": 0.3, "ionisation_energy_eV": 1.38, "electron_affinity_eV": -0.75, "ionisation_energy_hse06_eV": 1.91, "electron_affinity_hse06_eV": -1.06, "tensile_surface_stress_averaged_over_directions_N_per_m": 0.4, "outer_atoms_move_out_from_slab_middle_A": {"Cs": -0.21}, "moment_within_spheres_of_topmost_atoms_μB": {"Fe": 3.7}, "their_moment_within_spheres_in_the_crystal_μB": {"Fe": 3.69}}, "structure": {"cell": {"a": 11.309, "b": 12.618, "c": 7.189, "beta": 99.65}, "sites": [["Cs", "4e", 0.0037, 0.1399, 0.4234], ["Cs", "4e", 0.1319, 0.0721, 0.9507], ["Cs", "4e", 0.2667, 0.7014, 0.5033], ["Cs", "4e", 0.3525, 0.175, 0.6766], ["Cs", "4e", 0.4955, 0.5762, 0.2475], ["Fe", "4e", 0.2465, 0.5327, 0.8921], ["O", "4e", 0.1102, 0.5975, 0.7453], ["O", "4e", 0.2299, 0.5358, 0.1517], ["O", "4e", 0.258, 0.1135, 0.3215], ["O", "4e", 0.3901, 0.6065, 0.8586]], "relaxed_in": "r²SCAN+U+rVV10 (U = 2.5 eV on Fe)", "starting_structure": "a calculated one from the Materials Project", "slab": {"atoms": 80, "thickness_A": 22.3, "surface_cell": {"a": 7.19, "b": 12.62, "gamma": 90.0}}}, "ground_state": {"method": "r²SCAN+U+rVV10", "program": "dft", "energy_above_hull_meV_per_atom": 0, "magnetic_order": "ferrimagnetic", "kind_of_order_is_decided_in_this_method": false}, "notes_on_the_results": {"notes": ["The ionisation energy lies outside the usual range, so it may be wrong.", "The slab's lowest empty level lies 1.3 eV below the crystal's conduction band. It isn't counted as a state of the face, since it is bound by under 0.7 eV, if at all, and so probably spreads into the vacuum.", "The remaining notes are on the crystal's structure and ground state.", "The magnetic order is undecided, since the lowest states are too close to rank with confidence.", "The gap depends on the order: in r²SCAN+U+rVV10 and on the same k-points, another state, with opposed spins and no net moment, has a gap that is 0.06 eV wider."]}, "run_times": {"this_property": ["The learned potential PET-OMat, first guess at the structure, which DFT may not use (40 atoms): 9 s on 4 vCPUs (Intel Xeon).", "The learned potential PET-OMat, screening and relaxations of candidate slabs, 4 runs: from 2.1 min (at most 96 atoms, 1 face) to 12 min (at most 200 atoms, 7 faces) on 16 vCPUs (AMD EPYC), summing to 25 min.", "r²SCAN+U+rVV10 relaxation in a fixed cell, 5 runs (spin-polarised, cell with vacuum): from 71 s (40 atoms, 6 k-points, 6 steps) to 3.3 min (80 atoms, 6 k-points, 6 steps) on 16 vCPUs (AMD EPYC), summing to 11 min.", "r²SCAN+U+rVV10 relaxation in a fixed cell (120 atoms, 8 k-points, spin-polarised, cell with vacuum, 10 steps): 12 min on 32 vCPUs (Intel Xeon).", "r²SCAN+U+rVV10 single point, 12 runs (spin-polarised): from 28 s (40 atoms, 18 k-points) to 6.0 min (120 atoms, 8 k-points, cell with vacuum) on 16 vCPUs, summing to 20 min.", "r²SCAN+U+rVV10 single point with band energies, 4 runs (spin-polarised): from 29 s (40 atoms, 12 k-points, bands at 1 k-point) to 13 min (120 atoms, 8 k-points, bands at 17 k-points, cell with vacuum) on 16 vCPUs (AMD EPYC), summing to 25 min.", "HSE06 single point with band energies (40 atoms, 6 k-points, bands at 3 k-points, spin-polarised): 5.6 min on 32 vCPUs (Intel Xeon).", "HSE06 single point, 2 runs (40 atoms, spin-polarised, cell with vacuum): 1.9 min (4 k-points) and 4.4 min (6 k-points) on 16 vCPUs (AMD EPYC).", "Together these used 33 vCPU-hours.", "These runs were for 3 cuts of its faces together."]}}